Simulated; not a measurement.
{"formula": "BaSrGa4", "space_group": "P6/mmm", "property": "optical response and colour of a metal", "method": {"name": "r²SCAN", "program": "dft", "known_error": "In our tests on 21 metals, its reflectance near 633 nm missed the measured one by 4 percentage points in the median, but by 19 to 28 in copper, TiN and AuAl₂, and in an earlier test by 38 in VN."}, "notes": ["The spectrum is that of independent particles, without local fields or spin–orbit coupling. The free electrons' damping isn't calculated, but taken as 0.1 eV. The transitions between bands are smeared by 0.1 eV, and their lifetimes, which would smooth peaks and dips, are left out.", "A reflectance is a flat surface's at normal incidence, and the colour is that of its mirror reflection in daylight. They and ε are means over polarisations. The film is free-standing and has that mean ε, and the sunlight is AM1.5G. The sphere is far smaller than the wavelength, and a value for a range is a mean over photon energy. The dip is the lowest clear local minimum from 390 to 750 nm, and its place is only rough.", "The lowest plasmon is taken as the first energy at which ε₁ rises through zero with an ε₂ under 2, or under 5 if that zero is sharp. The strongest peak of energy loss can lie far higher."], "values": {"unscreened_plasma_energy_of_free_electrons_eV": 3.4, "least_unscreened_plasma_energy_over_polarisations_eV": 1.75, "polarisation_of_plasmon_and_onset": "across c", "lowest_plasmon_eV": 2.19, "interband_onset_eV": null, "width_of_clear_window_above_plasmon_eV": 0.0, "reflectance_percent": {"450 nm": 41, "550 nm": 24, "633 nm": 51, "650 nm": 51}, "permittivity_at_633_nm": {"ε1": -3.1, "ε2": 9.3}, "dip_in_reflectance": {"wavelength_nm": 540, "reflectance_percent": 24}, "interband_ε2": {"0.5 eV": 21, "0.75 eV": 20, "1 eV": 17, "1.25 eV": 20, "1.5 eV": 22, "2 eV": 8.0, "3 eV": 15, "5 eV": 7.3}, "plasmonic_quality_−ε1/ε2_at_633_nm": 0.33, "colour_CIELAB": {"L*": 64, "a*": 24, "b*": -8, "C*": 25}, "sunlight_absorbed_by_an_opaque_piece_percent": 53, "daylight_through_a_10_nm_film_percent": 53, "width_of_hyperbolic_range_eV": 0.0, "absorption_of_a_small_sphere_in_water_um2_per_um3": {"400 to 700 nm": 15, "700 to 1350 nm": 5.7}, "mean_interband_ε2_from_800_to_2500_nm": 20}, "structure": {"cell": {"a": 4.357, "c": 9.943}, "sites": [["Ba", "1a", 0, 0, 0], ["Sr", "1b", 0, 0, 0.5], ["Ga", "4h", "1/3", "2/3", 0.26]], "relaxed_in": "r²SCAN", "starting_structure": "a calculated one from the Materials Project"}, "ground_state": {"method": "r²SCAN", "program": "dft", "energy_above_hull_meV_per_atom": 2, "magnetic_order": "none"}, "notes_on_the_results": {"notes": ["The free electrons' plasma energy is 3.40 eV (4.0 across c and 1.8 along c). The plasmon is given for light polarised across c, where the crystal conducts best. That polarisation's ε₁ first rises through zero at 0.96 eV, but with an ε₂ of 25 that is too damped to count as a plasmon. The lowest zero that is sharp, or has little loss, is the plasmon at 2.19 eV. By axis, the lowest plasmons are: 2.19 eV (a zero at 0.96 eV is too damped) across c and none under 8 eV (a zero at 0.71 eV is too damped) along c.", "Up to 8 eV, the mean ε₂ of the transitions between bands has local peaks of 25 at 1.4 eV and 16 at 2.9 eV. For light polarised across c, the ε₂ of the transitions between bands is already over 1 at 0.3 eV, the lowest energy that is looked at, so no onset is given. It is over 1 at the plasmon, so no clear window, in which it would stay under 1, opens there.", "At 633 nm, by axis, ε is −6.9 + 10i across c and 4.6 + 7.9i along c. Depending on the polarisation, it reflects 60% across c and 32% along c, a contrast of 29 points by the unrounded values.", "Between 0.5 and 5 eV, a small sphere of it in water absorbs with its most prominent peak at 2.12 eV, where its cross-section for each volume is 31 μm² per μm³ and ε is −2.3 + 5.5i for the polarisation that absorbs most. By 5 eV that cross-section has risen further, to 82. The sphere's plasmon needs ε₁ near −3.5 and a small ε₂.", "From 2.93 eV to 4.95 eV, ε₁ is negative for one polarisation and positive for another, and that is the widest of several such stretches. But to count as hyperbolic it has to be larger in size than ε₂ in both, and no such range is 0.05 eV wide. Within that stretch it comes nearest at 4.00 eV, where ε is −5.0 + 7.3i across c and 7.1 + 9.2i along c."]}, "run_times": {"this_property": ["r²SCAN single point with independent-particle optics (6 atoms, 500 k-points, 56 empty bands, k·p interpolation between the k-points): 10 min on 4 vCPUs (AMD EPYC)."]}}